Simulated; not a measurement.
{"formula": "Sc2W3O12", "space_group": "Pbcn", "property": "point defect", "of": {"defect": "O vacancy", "site": ["O", "8d", 0.2392, 0.3212, 0.4853]}, "method": {"name": "HSE06 supercell at one k-point, with the atoms held where r²SCAN left them after a search in PBEsol, and corrected for its size", "program": "VASP 6.6.1, with our DFT code for the band gap and the permittivities, and pydefect 0.10.1 for the correction", "known_error": "Seven anion vacancies' levels were 0.5 eV from measured ones on average."}, "notes": ["VASP then ran HSE06 on four of the defect's structures and on the perfect cell, with the atoms held. Those are the states that were stable in r²SCAN or might become so, and the hybrid hasn't tested any other charge. The valence-band top is the perfect cell's highest level, moved by r²SCAN's step from its k-point to the true top, and the gap of 5.7 eV is HSE06's by our DFT code. These values leave out spin–orbit coupling, which hardly changes the ground state's gap.", "The remaining notes are on the crystal's structure and ground state.", "In a wide-gap oxide of Ti, V, Nb, Ta, Mo or W, the gap in r²SCAN is typically 0 to 15% below the measured edge of absorption, by our tests."], "caution": "Some of these results are doubtful; see the notes after them.", "structure": {"cell": {"a": 13.365, "b": 9.621, "c": 9.718}, "sites": [["Sc", "8d", 0.119, 0.2493, 0.0342], ["W", "4c", 0, 0.9755, 0.25], ["W", "8d", 0.1444, 0.3959, 0.3809], ["O", "8d", 0.0275, 0.3216, 0.4247], ["O", "8d", 0.0604, 0.1301, 0.8742], ["O", "8d", 0.0904, 0.0828, 0.1689], ["O", "8d", 0.1397, 0.4219, 0.9081], ["O", "8d", 0.1692, 0.3634, 0.2044], ["O", "8d", 0.2392, 0.3212, 0.4853]], "relaxed_in": "r²SCAN", "starting_structure": "a measured one from the Crystallography Open Database"}, "values": {"host_band_gap_eV": 5.75, "stable_charges": [2, 1, 0], "transition_levels": [{"charges": "+2/+1", "above_valence_band_eV": 3.54, "below_conduction_band_eV": 2.21}, {"charges": "+1/0", "above_valence_band_eV": 3.74, "below_conduction_band_eV": 2.01}]}, "ground_state": {"method": "r²SCAN", "program": "our DFT code", "energy_above_hull_meV_per_atom": 0, "magnetic_order": "none"}, "notes_on_the_results": {"notes": ["Charges from +2 to −2 were calculated, in a supercell of 68 atoms whose images lie 9.6 Å apart. There, at one mean-value k-point, away from Γ, VASP relaxed 13 defect structures with PBEsol, and then, with r²SCAN, the best at each charge that the defect held. A relaxation stops, often at its first step in the second functional, once it is predicted to gain under 4 meV more in the first or 8 meV in the second, and that gain is counted. One that runs out of steps may have up to 50 meV left. The size correction (after Kumagai and Oba) uses a static permittivity of 7.2 to 7.7 by axis. Of three sites it is on the one that is lowest at a charge of +2, by 0.31 and 0.59 eV in PBEsol. Its other charges were started only there, and on another site its levels may differ. Of the six sites that O has, only three were calculated.", "As the Fermi level rises through the gap, the defect's charge goes from +2 to +1, then 0. (+2/+1) lies 3.54 eV above the valence-band top and 2.21 eV below the conduction-band bottom. (+1/0) lies 3.74 eV above the valence-band top and 2.01 eV below the conduction-band bottom. No negative state was found to be stable in the gap (though the crossing (0/−1) lies only 0.01 eV inside the conduction band).", "Counting from the valence-band top, the study from r²SCAN's energies, in the same gap, has (+2/+1) at 3.56 eV; (+1/0) at 3.68 eV.", "At a charge of +2, one O atom nearby moves 2.6 Å, into the empty site (so that the vacancy is then on that atom's site), and then has 1 W at 1.76 Å. At a charge of +1, with one unpaired electron and 80% of the atoms' spin on one W, one O atom nearby moves 2.8 Å, into the empty site (so that the vacancy is then on that atom's site), and then has 1 W at 1.83 Å and 1 Sc at 2.02 Å. At a charge of 0, its nearest W (at first 1.77 Å away) moves about 0.15 Å inwards, and its nearest Sc (at first 2.07 Å away) moves about 0.1 Å inwards.", "At a charge of +2, HSE06 leaves a force of 0.8 eV/Å, net of any in the perfect cell, on an atom, so that state might gain up to some tenths of an eV by relaxing.", "At a charge of +2 and +1 the vacancy has moved from the site that is named to a neighbouring one, which may be of another kind. Only the nearest neighbours are listed, so longer bonds may be left out.", "The charge +1 is stable by only 0.10 eV, which is within this method's error, so it may not be stable at all. In such a compound of W, HSE06's gap may be too wide as well as too narrow, and the levels' depths err with it."]}, "run_times": {"this_property": ["Our DFT code, r²SCAN single point (68 atoms, 8 k-points): 11 s on 16 vCPUs (AMD EPYC).", "Our DFT code, HSE06 single point with band energies (68 atoms, 4 k-points, bands at 3 k-points): 7.9 min on 32 vCPUs (Intel Xeon).", "Our DFT code, r²SCAN single point with band energies (68 atoms, 3×3×3 k-mesh, bands at 4 k-points): 22 s on 16 vCPUs (AMD EPYC).", "Our DFT code, r²SCAN DFPT Γ-point phonons, permittivity and Born charges with their ground state (68 atoms, 8 k-points, further k-points of its own for the field's response): 5.4 min on 16 vCPUs (AMD EPYC).", "pydefect, finite-size charge corrections, 17 runs: 2 to 3 s each on 4 vCPUs, summing to 45 s.", "Its runs, timed or not, include those on the perfect crystal, and the semilocal search for the defect's structures."]}}